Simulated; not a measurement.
{"formula": "K2LiGaSb2", "space_group": "Ibam", "property": "band gap", "method": {"name": "HSE06, without phonons or spin–orbit coupling, but for the values that name the coupling", "program": "dft", "known_error": "In our tests on 27 semiconductors to which it gave under 1 eV, HSE06 missed the measured gap by 0.2 eV on average."}, "notes": ["The change that spin–orbit coupling makes to the gap is from HSE06 made self-consistent with it.", "In our tests on 16 gaps under 4 eV, HSE06 with the coupling was 0.2 eV narrower than measured on average, and it can be 1 eV narrower in an ionic crystal.", "Coordinates of k are in the reciprocal axes of the conventional cell."], "values": {"band_gap_eV": 0.94, "gap_type": "indirect, but nearly direct", "valence_top_at": "Γ", "conduction_bottom_at": "zone-boundary point k = (0, 1, 0)", "least_direct_gap_eV": 0.96, "least_direct_gap_at": "zone-boundary point k = (0, 1, 0)", "band_gap_with_spin_orbit_eV": 0.77, "least_direct_gap_with_spin_orbit_eV": 0.79}, "structure": {"cell": {"a": 6.67, "b": 15.668, "c": 6.783}, "sites": [["K", "8j", 0.2369, 0.1688, 0], ["Li", "4a", 0, 0, 0.25], ["Ga", "4b", 0.5, 0, 0.25], ["Sb", "8j", 0.2277, 0.4031, 0]], "relaxed_in": "r²SCAN+rVV10", "starting_structure": "a calculated one from the Open Quantum Materials Database"}, "ground_state": {"method": "r²SCAN+rVV10", "program": "dft", "energy_above_hull_meV_per_atom": 0, "band_gap_eV": 0.63, "band_gap_with_spin_orbit_eV": 0.49, "magnetic_order": "none"}, "run_times": {"this_property": ["HSE06 single point with band energies (12 atoms, 48 k-points, bands at 5 k-points): 31 s on 16 vCPUs (Intel Xeon).", "HSE06 single point (12 atoms, 16 k-points): 7 s on 16 vCPUs (Intel Xeon).", "HSE06+SOC single point (12 atoms, 16 k-points): 44 s on 16 vCPUs (Intel Xeon).", "Together these used 22 vCPU-minutes."]}}